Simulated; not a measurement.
{"formula": "Na3TiF7", "space_group": "Cm", "property": "band gap", "method": {"name": "HSE06, without phonons or spin–orbit coupling, but for the values that name the coupling", "program": "dft", "known_error": "We have no test on such crystals, and in our tests on other compounds of early transition metals HSE06 was usually wider than the measured gap, mostly an edge of absorption, by 0.4 to 1.0 eV."}, "notes": ["Coordinates of k are in the reciprocal axes of the conventional cell."], "structure": {"cell": {"a": 7.416, "b": 7.566, "c": 5.955, "beta": 123.63}, "sites": [["Na", "2a", 0, 0, 0], ["Na", "4b", 0.0228, 0.2684, 0.5503], ["Ti", "2a", 0.4678, 0, 0.0132], ["F", "2a", 0.1484, 0, 0.7552], ["F", "2a", 0.3617, 0, 0.2477], ["F", "2a", 0.6546, 0, 0.882], ["F", "4b", 0.1687, 0.3352, 0.287], ["F", "4b", 0.3927, 0.2245, 0.8233]], "relaxed_in": "r²SCAN", "starting_structure": "a calculated one from the Alexandria database"}, "values": {"band_gap_eV": 6.2, "gap_type": "direct", "valence_top_at": "zone-boundary point k = (0, 0, 0.5)", "conduction_bottom_at": "zone-boundary point k = (0, 0, 0.5)", "least_direct_gap_eV": 6.2, "band_gap_with_spin_orbit_eV": 6.2}, "ground_state": {"method": "r²SCAN", "program": "dft", "energy_above_hull_meV_per_atom": 48, "band_gap_eV": 4.5, "magnetic_order": "none"}, "notes_on_the_results": {"notes": ["Spin–orbit coupling doesn't change the gap in r²SCAN on this structure, and so is taken not to change HSE06's."]}, "run_times": {"this_property": ["HSE06 single point with band energies (11 atoms, 36 k-points, bands at 4 k-points): 11 s on 16 vCPUs (Intel Xeon).", "r²SCAN+SOC single point with band energies (11 atoms, 75 k-points, with a search for the band edges over many further k-points): 29 s on 16 vCPUs (Intel Xeon).", "Together these used 11 vCPU-minutes.", "Of these, the runs added for a study of the band edges with spin–orbit coupling (methods run: r²SCAN+SOC) used 7.7 vCPU-minutes.", "A calculation may also rest on runs that weren't added for it."]}}